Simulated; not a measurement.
{"formula": "Ba2Zr7O16", "space_group": "R-3", "property": "point defect", "of": {"defect": "Cl on O's site", "site": ["O", "18f", 0.0054, 0.2693, 0.9551]}, "method": {"name": "HSE06 supercell at one k-point, with the atoms held where r²SCAN left them after a search in PBEsol, and corrected for its size", "program": "VASP 6.6.1, with our DFT code for the band gap and the permittivities, and pydefect 0.10.1 for the correction"}, "notes": ["Only the nearest neighbours are listed, so longer bonds may be left out.", "The remaining notes are on the crystal's structure and ground state.", "The gap in r²SCAN is typically 20 to 30% too narrow, by our tests."], "caution": "Some of these results are doubtful; see the notes after them.", "values": {"host_band_gap_eV": 5.42, "stable_charges": [1, 0], "further_charges_may_be_stable": true, "transition_levels": [{"charges": "+1/0", "above_valence_band_eV": 4.82, "below_conduction_band_eV": 0.61}]}, "structure": {"cell": {"a": 6.479, "c": 27.197}, "sites": [["Ba", "6c", 0, 0, 0.3337], ["Zr", "3a", 0, 0, 0], ["Zr", "18f", 0.0021, 0.3689, 0.8837], ["O", "6c", 0, 0, 0.2342], ["O", "6c", 0, 0, 0.4315], ["O", "18f", 0.0054, 0.2693, 0.9551], ["O", "18f", 0.0132, 0.2889, 0.1374]], "relaxed_in": "r²SCAN", "starting_structure": "a calculated one from the Materials Project"}, "ground_state": {"method": "r²SCAN", "program": "our DFT code", "energy_above_hull_meV_per_atom": 34, "magnetic_order": "none"}, "notes_on_the_results": {"notes": ["Charges from +1 to −1 were calculated, in a supercell of 75 atoms whose images lie 9.8 Å apart. There, at one mean-value k-point, away from Γ, VASP relaxed twelve defect structures with PBEsol, and then, with r²SCAN, the best at each charge that the defect held. A relaxation stops, often at its first step in the second functional, once it is predicted to gain under 4 meV more in the first or 8 meV in the second, and that gain is counted. One that runs out of steps may have up to 50 meV left. The size correction (after Kumagai and Oba) uses a static permittivity of 21 to 24 by axis. Of three sites it is on the one that is lowest at a charge of +1, by 0.56 and 1.88 eV in PBEsol. Its other charges were started only there, and on another site its levels may differ. Of the four sites that O has, only three were calculated.", "VASP then ran HSE06 on two of the defect's structures and on the perfect cell, with the atoms held. Those are the states that were stable in r²SCAN or might become so, and the hybrid hasn't tested any other charge. The valence-band top is the perfect cell's highest level, moved by r²SCAN's step from its k-point to the true top, and the gap of 5.4 eV is HSE06's by our DFT code.", "As the Fermi level rises through the gap, the defect's charge goes from +1 to 0. (+1/0) lies 4.82 eV above the valence-band top and 0.61 eV below the conduction-band bottom. No negative state was found to be stable in the gap (but no starting structure put a second electron into the first one's distortion).", "Counting from the valence-band top, the study from r²SCAN's energies, in the same gap, has (+1/0) at 4.67 eV. That study's energy at a charge of 0 isn't plain r²SCAN's, whose self-interaction tends to spread a carrier. The trapped electron's energy is taken from its orbital, as calculated in the same structure without that carrier.", "At a charge of +1, it has 2 Zr at 2.41 to 2.44 Å, 3 O at 2.85 to 2.94 Å and 2 Ba at 2.89 Å, where O had 2 Zr at 2.05 to 2.12 Å, 2 Ba at 2.68 to 2.71 Å and 3 O at 2.80 to 2.99 Å. At a charge of 0, with one unpaired electron and 74% of the atoms' spin on two Zr, it has 2 Zr at 2.45 Å, 4 O at 2.85 to 2.96 Å and 2 Ba at 2.87 to 2.91 Å, where O had 2 Zr at 2.05 to 2.12 Å, 2 Ba at 2.68 to 2.71 Å and 4 O at 2.80 to 2.99 Å.", "With self-interaction taken out, the study in r²SCAN traps an electron 0.76 eV from the conduction-band bottom, at a charge of 0. Methods can differ by half an eV or more on such a carrier, even on one structure.", "At a charge of −1 the extra electrons spread widely from each of the search's usual starting structures that settled in PBEsol, whose conduction band lies too low. So four distorted starting structures were relaxed again at a k-point where that band lies 0.10 eV higher. None gave a settled structure with those electrons localised in the gap. A DX centre isn't ruled out.", "HSE06 often makes so wide a gap too narrow, by a few tenths of an eV or, in the widest, by over 2 eV, so levels may lie further from one edge or both than is given, and one just inside the true gap may be missed."], "on_the_method": {"known_error": "Twenty donors' levels were 0.13 eV from measured ones on average, but the eight deeper than 0.1 eV were 0.3 off and the worst 1.2."}}, "run_times": {"this_property": ["Our DFT code, r²SCAN single point (25 atoms, 32 k-points): 13 s on 4 vCPUs (Intel Xeon Platinum 8259CL).", "Our DFT code, HSE06 single point with band energies (25 atoms, 25 k-points, bands at 4 k-points): 82 s on 16 vCPUs (AMD EPYC).", "Our DFT code, r²SCAN single point with band energies (25 atoms, 81 k-points, bands at 4 k-points): 16 s on 4 vCPUs (AMD EPYC).", "Our DFT code, r²SCAN DFPT Γ-point phonons, permittivity and Born charges with their ground state (25 atoms, 32 k-points, further k-points of its own for the field's response): 55 s on 16 vCPUs (Intel Xeon).", "pydefect, finite-size charge corrections, 16 runs: 2 to 4 s each on 4 vCPUs, summing to 44 s.", "Its runs, timed or not, include those on the perfect crystal, and the semilocal search for the defect's structures."]}}